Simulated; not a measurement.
{"material": "amorphous Ge₁₃P₁₀S₄₀Te₃₇", "nominal_atomic_percent": {"Ge": 13.0, "P": 10.0, "S": 40.0, "Te": 37.0}, "how_its_cells_were_made": "A learned potential (a NEP) cooled 6 melts of about 100 atoms (starting temperature 1200 K) at 0.7 K/ps, under 0.3 GPa, and another, PET-MAD, annealed them. VASP, in r²SCAN+rVV10 without spin, then relaxed each glass's atoms and volume at 0 K. The melts were cooled under a load, which was chosen to bring six trial glasses near their measured densities. So fast a quench leaves more disorder than a real glass has, and the composition may really crystallise or unmix.", "caution": "Some of these results are doubtful; see the notes after them.", "cell": "Number 6 of 6. One cell's values scatter about the glass's.", "atoms_in_the_cell": {"Ge": 13, "P": 10, "S": 40, "Te": 37}, "structure": {"method": "A learned potential's quench, last relaxed in r²SCAN+rVV10 by our DFT code.", "cubic_cell_side_angstrom": 14.514, "positions_angstrom": {"Ge": [[6.77, 9.68, 0.58], [10.85, 5.36, 2.58], [4.38, 1.8, 2.65], [12.37, 4.85, 5.68], [5.77, 1.53, 13.79], [6.72, 14.43, 4.66], [5.91, 1.04, 10.2], [5.04, 4.03, 11.51], [4.31, 10.1, 13.5], [4.73, 12.03, 10.8], [7.69, 11.23, 5.96], [8.32, 11.77, 2.85], [3.96, 6.29, 9.4]], "P": [[3.16, 4.13, 8.84], [0.94, 3.6, 6.5], [7.43, 2.28, 6.98], [13.83, 2.09, 6.85], [0.59, 11.42, 1.59], [2.72, 9.38, 10.67], [7.47, 5.17, 6.5], [8.76, 6.96, 0.5], [8.14, 8.3, 7.07], [7.11, 6.63, 8.21]], "S": [[2.98, 3.38, 10.85], [13.44, 1.29, 5.1], [0.1, 4.97, 5.15], [8.77, 5.14, 1.62], [4.73, 0.59, 12.03], [14.34, 0.94, 8.37], [8.1, 1.64, 5.06], [7.11, 7.75, 1.61], [11.63, 6.84, 6.09], [10.43, 8.06, 1.02], [2.19, 7.73, 9.52], [4.66, 9.84, 10.11], [1.18, 4.73, 8.36], [7.04, 10.37, 4.0], [11.05, 3.81, 4.17], [7.78, 5.97, 4.78], [4.62, 0.45, 0.84], [3.77, 12.13, 12.85], [8.91, 3.81, 7.28], [6.36, 9.45, 12.89], [4.69, 10.28, 1.19], [5.17, 6.24, 11.26], [5.48, 3.77, 13.67], [2.6, 2.77, 5.92], [1.41, 10.8, 10.33], [5.12, 7.07, 7.63], [4.59, 0.52, 4.49], [6.81, 9.9, 7.53], [7.37, 13.78, 2.64], [6.61, 13.11, 6.45], [12.32, 3.46, 7.46], [9.87, 11.19, 6.16], [2.79, 8.64, 12.68], [5.9, 3.78, 6.6], [7.89, 0.96, 14.12], [8.37, 11.21, 0.68], [4.48, 0.8, 8.52], [7.61, 14.16, 9.77], [6.65, 3.15, 10.23], [5.89, 3.44, 2.5]], "Te": [[12.17, 0.24, 12.33], [9.34, 2.8, 13.53], [3.49, 6.11, 0.6], [14.25, 9.62, 6.47], [10.11, 8.69, 8.64], [2.44, 8.2, 2.04], [12.06, 10.7, 13.7], [10.68, 12.03, 3.86], [11.15, 13.34, 1.05], [13.28, 4.02, 11.44], [1.21, 13.41, 5.04], [11.39, 12.22, 11.4], [10.26, 1.99, 11.11], [9.84, 6.28, 12.1], [2.48, 9.63, 6.66], [1.3, 0.21, 13.96], [0.82, 5.65, 12.28], [10.73, 1.21, 2.39], [4.6, 5.37, 3.06], [0.21, 11.5, 13.66], [13.05, 2.32, 1.32], [14.07, 12.29, 7.02], [0.38, 0.59, 11.47], [10.83, 7.73, 3.61], [2.77, 11.15, 4.42], [9.04, 8.8, 11.13], [7.27, 12.34, 11.31], [13.71, 7.73, 13.13], [1.7, 2.93, 0.09], [13.27, 8.27, 10.43], [12.21, 4.75, 0.39], [11.72, 5.97, 10.0], [13.77, 13.31, 2.61], [13.31, 9.81, 2.4], [14.36, 7.22, 1.97], [1.87, 2.48, 2.79], [3.14, 13.35, 9.21]]}}, "density": {"method": "The volume that VASP's r²SCAN+rVV10 gave after the learned potential's quench.", "known_error": "It was about 4% under the measured density in 32 chalcogenide glasses and films.", "g_per_cm3": 3.94}, "thermal_conductivity": {"method": "Calculated by the harmonic theory of Allen and Feldman, in r²SCAN+rVV10 without spin, by our plane-wave PAW DFT code. That relaxed the cell's atoms again at its volume, to 0.003 eV/Å, and found its force constants by perturbation theory, at 300 eV and Γ. They were interpolated to 4×4×4 wavevectors, with the long-ranged forces of the Born charges. A mode's diffusivity sums its couplings to the others by the heat flux, and we gave that sum's delta function a Gaussian's standard deviation of 0.47 meV, which is four spacings of the lower half of the modes. The modes have Bose–Einstein statistics, and the structure is frozen at every temperature. Anharmonicity, the long free paths of sound waves, any electrons' heat and a film's interfaces are left out.", "known_error": "It usually reads low, and it failed its check on changes. For about 35 chalcogenide glasses and films at room temperature, it gave a median of about 0.75 of the measured value, and 0.6 to 1.15 for eight in ten. Most bulk selenides read about 0.7, as did Ge₂Sb₂Te₅, the best-measured film, while one laboratory's films and two Te-rich glasses mostly read high. It followed the changes among bulk Ge–Ga–Se glasses, but among like tellurides it did worse than assuming none. Other temperatures are unchecked, and many such glasses soften or crystallise below 600 K.", "cautions": ["Some of these results are doubtful; see the notes after them."], "at_300_k_w_per_m_k": 0.145, "along_x_y_and_z_at_300_k_w_per_m_k": [0.115, 0.184, 0.137], "by_temperature_w_per_m_k": {"100 K": 0.126, "150 K": 0.136, "200 K": 0.141, "250 K": 0.143, "300 K": 0.145, "400 K": 0.147, "500 K": 0.148, "600 K": 0.148}, "notes_on_the_results": {"cautions": ["In this cell, some interpolated modes away from Γ are imaginary, and are left out."]}}, "dielectric_response": {"method": "Perturbation theory in r²SCAN+rVV10 by our DFT code, on one shifted k-point, with the ions' part from the harmonic modes at Γ. One soft mode can dominate that part in a cell.", "known_error": "These weren't checked against measurements, and defect levels in a quenched cell's gap can inflate them. In 99 chalcogenide cells the electronic constant was a median 6% above that of a method in VASP, and the static one 9%. In this cell, the program warned that the k-points may be too few for this response.", "electronic_dielectric_constant": 8.45, "static_dielectric_constant": 13.0, "mean_born_charges_e": {"Ge": 2.72, "P": 1.56, "S": -1.56, "Te": 0.31}}, "notes_on_the_results": {"caution": ["Some or all of this glass's cells have partly unmixed, into domains about as wide as a cell. So the values can depend on the cell's size, and needn't be a uniform glass's. "]}, "run_times": ["r²SCAN+rVV10 relaxation, perturbation theory with a field and Allen–Feldman sums in our DFT code (100 atoms): 755 s on 16 vCPUs (AMD EPYC)."]}